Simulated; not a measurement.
{"formula": "Mg4Au2In", "space_group": "R-3m", "property": "plasma frequency and Fermi velocity", "method": {"name": "r²SCAN", "program": "The DFT code and BoltzTraP2 26.3.1", "known_error": "In our tests on 28 metals, its plasma frequencies missed the measured ones by 13% in the median and were mostly too high, most of all in the magnets Fe and FeSn, at 1.7 and 2.6 times the measured."}, "notes": ["BoltzTraP2 interpolated the bands from 144 irreducible k-points. The sums over the Fermi surface are at 300 K, without spin–orbit coupling. The plasma frequency is Drude's, unscreened. All electrons are taken to have one mean free path λ, which isn't calculated. Correlations that make electrons heavier are left out."], "values": {"plasma_frequency_eV": 6.52, "rms_fermi_velocity_1e5_m_per_s": 10.1, "resistivity_times_mean_free_path_1e-16_ohm_m2": 12.3, "lowest_plasma_frequency_eV": 5.73, "highest_plasma_frequency_eV": 6.89, "resistivity_times_mean_free_path_along_best_axis_1e-16_ohm_m2": 11.2, "resistivity_times_mean_free_path_along_worst_axis_1e-16_ohm_m2": 15.1}, "structure": {"cell": {"a": 4.657, "c": 22.622}, "sites": [["Mg", "6c", 0, 0, 0.1317], ["Mg", "6c", 0, 0, 0.3888], ["Au", "6c", 0, 0, 0.2513], ["In", "3a", 0, 0, 0]], "relaxed_in": "r²SCAN", "starting_structure": "a calculated one from the Alexandria database"}, "ground_state": {"method": "r²SCAN", "program": "dft", "energy_above_hull_meV_per_atom": 34, "magnetic_order": "none"}, "notes_on_the_results": {"notes": ["The plasma frequency is 6.89 eV in the ab plane and 5.73 along c, with a root mean square of 6.52. On their own k-mesh, these sums have 0.32 states per eV and atom at the Fermi level.", "The resistivity times λ is 11.2 × 10⁻¹⁶ Ω m² in the ab plane and 15.1 along c, with a harmonic mean of 12.3."]}, "run_times": {"this_property": ["r²SCAN single point with band energies, 2 runs (7 atoms, 338 k-points): 11 s (bands at 58 k-points) and 15 s (bands at 144 k-points) on 4 vCPUs (AMD EPYC).", "r²SCAN single point with band energies (7 atoms, 338 k-points, bands at 320 k-points): 13 s on 16 vCPUs (AMD EPYC).", "BoltzTraP2, band interpolation and Boltzmann transport, 2 runs (7 atoms, 5 bands): 9 s (58 irreducible k-points) and 13 s (144 irreducible k-points) on 4 vCPUs (AMD EPYC).", "Together these used 6.7 vCPU-minutes."]}}